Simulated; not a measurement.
{"formula": "Li4Mn3Fe(BO3)4", "space_group": "P1", "property": "effective masses", "method": {"name": "r²SCAN+U without spin–orbit coupling or phonons, as the bare bands' conductivity masses, averaged over each edge's carriers at 300 K", "program": "The DFT code and BoltzTraP2 26.3.1"}, "notes": ["A carrier's mass is the harmonic mean over directions.", "The distance to the next band is the least at one k-point, among the states within 0.1 eV of the edge.", "The moments are held in their order, which a real crystal may have lost at 300 K. Another order, even of nearly the same energy, can halve or double a heavy mass.", "Values are capped at 50 mₑ. A heavier mass is only rough, and the interpolation's noise can make it far too light.", "These masses can depend strongly on the U, and with the same U two codes differed by a quarter in one of our tests. Real carriers in such a crystal may hop as small polarons, which are left out.", "The remaining notes are on the crystal's structure and ground state.", "In our tests on oxides, the gap in r²SCAN with a U missed measured ones by 0.5 eV on average, and was about as often too wide as too narrow.", "r²SCAN+U can choose the wrong magnetic order, or give one to a crystal that really has none."], "caution": "Some of these results are doubtful; see the notes after them.", "values": {"electron_mass_mₑ": 0.76, "electron_masses_by_direction_mₑ": {"at 15° from c": 0.6, "at 15° from a": 0.78, "at 10° from the normal to the ac plane": 0.99}, "electron_density_of_states_mass_mₑ": 0.69, "effective_density_of_conduction_states_at_300_K_per_cm3": 1.4e+19, "distance_to_the_next_conduction_band_of_its_spin_eV": 0.19, "hole_mass_mₑ": "over 50", "hole_masses_by_direction_mₑ": {"along [110]": 44, "at 13° from [1−10]": "over 50", "at 13° from the normal to the ab plane": "over 50"}, "hole_density_of_states_mass_mₑ": 19, "effective_density_of_valence_states_at_300_K_per_cm3": 2.1e+21, "distance_to_the_next_valence_band_of_its_spin_eV": 0.3}, "structure": {"cell": {"a": 5.164, "b": 5.181, "c": 10.282, "alpha": 90.78, "beta": 90.65, "gamma": 119.78}, "sites": [["Li", "1a", 0, 0, 0], ["Li", "1a", 0.0144, 0.9914, 0.4994], ["Li", "1a", 0.6736, 0.6862, 0.7478], ["Li", "1a", 0.6961, 0.66, 0.2489], ["Mn", "1a", 0.3443, 0.6652, 0.0327], ["Mn", "1a", 0.3473, 0.0139, 0.7825], ["Mn", "1a", 0.6824, 0.3347, 0.5308], ["Fe", "1a", 0.0333, 0.3321, 0.2829], ["B", "1a", 0.0089, 0.339, 0.7899], ["B", "1a", 0.3494, 0.6724, 0.5387], ["B", "1a", 0.3502, 0.9983, 0.2895], ["B", "1a", 0.6831, 0.333, 0.0422], ["O", "1a", 0.0732, 0.9739, 0.3042], ["O", "1a", 0.1072, 0.4059, 0.4971], ["O", "1a", 0.2831, 0.5892, 0.8193], ["O", "1a", 0.3126, 0.9148, 0.5688], ["O", "1a", 0.3711, 0.7526, 0.2514], ["O", "1a", 0.4167, 0.0912, -0.0006], ["O", "1a", 0.6052, 0.2683, 0.3166], ["O", "1a", 0.6261, 0.6998, 0.554], ["O", "1a", 0.71, 0.6092, 0.0568], ["O", "1a", 0.7719, 0.3727, 0.7483], ["O", "1a", 0.9269, 0.2979, 0.0721], ["O", "1a", 0.9757, 0.0615, 0.8055]], "relaxed_in": "r²SCAN+U (U = 1.7 eV on Mn and 2.5 eV on Fe)", "starting_structure": "a calculated one from the Materials Project"}, "ground_state": {"method": "r²SCAN+U", "program": "dft", "energy_above_hull_meV_per_atom": 3, "magnetic_order": "antiferromagnetic"}, "notes_on_the_results": {"notes": ["Holes: 44.1 mₑ along [110], 2500 at 13° from [1−10] and 3400 at 13° from the normal to the ab plane, with a harmonic mean of 130. Their density-of-states mass, with all bands and valleys, is 19.2 mₑ. At the edge's own wavevector, the next band of its spin lies 0.31 eV lower. Among the states within 0.1 eV of the edge, that vertical distance falls to about 0.30 eV.", "The magnetic cell is twice as large as the crystal's primitive cell. That folds the bands, so the next band can be the same one, brought from another wavevector.", "The remaining notes are on the crystal's structure and ground state.", "The lowest calculated mixture of competing phases rests on the fitted energy of Fe, with which that metal's compounds are usually off by 0.1 eV for each of its atoms, and seldom by over 0.3. Alloys and other metal-rich compounds of Fe are left out in r²SCAN+U, and one of them might lower the mixture."], "on_the_method": {"known_error": "We have no test on magnets or on bands as narrow as its holes', whose masses depend strongly on the functional and the U, and whose real carriers often hop as small polarons."}}, "run_times": {"this_property": ["r²SCAN+U single point with band energies, 5 runs (48 atoms, 84 k-points, spin-polarised): from 2.5 min (bands at 55 k-points) to 12 min (bands at 320 k-points) on 16 vCPUs (Intel Xeon), summing to 33 min.", "BoltzTraP2, band interpolation and Boltzmann transport (48 atoms, 16 bands, 350 irreducible k-points): 6 s on 4 vCPUs (Intel Xeon).", "Together these used 8.8 vCPU-hours."]}}